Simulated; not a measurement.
{"formula": "InGaBi2", "space_group": "I-42d", "property": "surface energy and work function", "of": {"face": "(1 1 0)", "termination": "Bi, with InGa at 0.10 Å beneath it as cut"}, "method": {"name": "r²SCAN+rVV10 on a slab", "program": "dft", "known_error": "In our r²SCAN tests, work functions were 0.2 eV too low on average and up to 0.7 (37 faces of 16 crystals), and five elements' mean surface energies within 21% of measurement; compounds' are untested."}, "notes": ["The surface stress is rough: in our test on one face of a metal, it went from 0.8 to 1.9 N/m with the mesh and the thickness.", "The cut breaks 3.3 Ga–Bi (2.74 Å) and 3.3 In–Bi (2.90 Å) bonds per nm², for the two new faces together.", "The slab is bare and stoichiometric. A learned potential (PET-OMat) chose its cut and starting positions, from which r²SCAN+rVV10 relaxed it. A reconstruction may have been missed, and no other thickness was tried.", "The values leave out spin–orbit coupling."], "caution": "The crystal's structure or ground state is in some doubt; see the notes after the results.", "structure": {"cell": {"a": 6.527, "c": 12.965}, "sites": [["In", "4a", 0, 0, 0], ["Ga", "4b", 0, 0, 0.5], ["Bi", "8d", 0.2719, 0.25, 0.125]], "relaxed_in": "r²SCAN+rVV10", "starting_structure": "a calculated one from the Alexandria database", "slab": {"atoms": 24, "thickness_A": 13.8, "surface_cell": {"a": 7.96, "b": 7.96, "gamma": 109.1}}}, "values": {"surface_energy_J_per_m2": 0.47, "work_function_eV": 4.18, "tensile_surface_stress_averaged_over_directions_N_per_m": 0.6, "outer_atoms_move_out_from_slab_middle_A": {"Bi": 0.33}}, "ground_state": {"method": "r²SCAN+rVV10", "program": "dft", "energy_above_hull_meV_per_atom": 6, "magnetic_order": "none"}, "notes_on_the_results": {"notes": ["The remaining notes are on the crystal's structure and ground state.", "The ground state's bands, in r²SCAN+rVV10, touch or overlap only slightly, and that functional can close a real gap.", "Spin–orbit coupling takes the ground state's density of states at the Fermi level from 0.03 to 0.09 per eV per atom."]}, "run_times": {"this_property": ["The learned potential PET-OMat, first guess at the structure, which DFT may not use (8 atoms): 8 s on 4 vCPUs (Intel Xeon).", "The learned potential PET-OMat, screening and relaxations of candidate slabs, 4 runs (at most 112 atoms): from 41 s (1 face) to 6.2 min (13 faces) on 16 vCPUs, summing to 8.6 min.", "r²SCAN+rVV10 relaxation in a fixed cell, 3 runs (cell with vacuum): from 56 s (24 atoms, 25 k-points, 5 steps) to 8.3 min (48 atoms, 18 k-points, 8 steps) on 16 vCPUs, summing to 11 min.", "r²SCAN+rVV10 single point, 3 runs: from 55 s (24 atoms, 49 k-points, cell with vacuum) to 1.9 min (32 atoms, 45 k-points, cell with vacuum) on 16 vCPUs (AMD EPYC), summing to 4.4 min.", "r²SCAN+rVV10 single point, 2 runs: 1.7 min (8 atoms, 735 k-points) and 3.3 min (16 atoms, 432 k-points) on 4 vCPUs.", "r²SCAN+rVV10 single point (48 atoms, 36 k-points, cell with vacuum): 7 s on one H100 GPU.", "r²SCAN+rVV10 single point with band energies, 2 runs (cell with vacuum): 2.5 min (32 atoms, 45 k-points, bands at 17 k-points) and 3.0 min (48 atoms, 36 k-points, bands at 14 k-points) on 16 vCPUs (AMD EPYC).", "Together these used 8.1 vCPU-hours and 7 s of an H100.", "These runs were for 3 cuts of its faces together."]}}